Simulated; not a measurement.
{"formula": "C6H4CsNO3", "space_group": "P2_1/c", "property": "refractive index and optical absorption", "method": {"name": "r²SCAN+rVV10 by independent particles, moved to HSE06's gap, without excitons, local fields, phonons or spin–orbit coupling", "program": "dft", "known_error": "In our tests on 54 crystals with direct gaps over 1.2 eV, it missed the refractive index measured below the gap by 3% on average, while Abbe numbers were about a quarter too high, and absorption near the edge was often only half the measured."}, "notes": ["Local fields, which are strong in a molecule or a molecular ion, would lower the index most along its bonds, and can halve the birefringence, though they hardly changed a carbonate's.", "The onsets share the error of HSE06's gap. In our tests on 150 semiconductors to which it gave 1 to 4 eV, HSE06 missed the measured gap by 0.3 eV on average, and was up to about 1 eV too narrow in ionic ones.", "Coordinates of k are in the reciprocal axes of the conventional cell.", "The remaining notes are on the crystal's structure and ground state.", "The gap in r²SCAN+rVV10 is typically 20 to 30% too narrow, by our tests."], "caution": "The crystal's structure or ground state is in some doubt; see the notes after the results.", "structure": {"cell": {"a": 8.124, "b": 7.637, "c": 11.691, "beta": 91.81}, "sites": [["Cs", "4e", 0.0095, 0.1448, 0.1293], ["C", "4e", 0.2112, 0.6348, 0.1298], ["C", "4e", 0.2638, 0.1539, 0.3862], ["C", "4e", 0.337, 0.0095, 0.3405], ["C", "4e", 0.3615, 0.2038, 0.93], ["C", "4e", 0.397, 0.6327, 0.1226], ["C", "4e", 0.4906, 0.0041, 0.6632], ["O", "4e", 0.1438, 0.4945, 0.1576], ["O", "4e", 0.1415, 0.7204, 0.6112], ["O", "4e", 0.3035, 0.0677, 0.9731], ["N", "4e", 0.4704, 0.7235, 0.5788], ["H", "4e", 0.131, 0.1659, 0.3904], ["H", "4e", 0.2613, 0.5952, 0.8044], ["H", "4e", 0.3979, 0.6213, 0.5483], ["H", "4e", 0.4294, 0.1172, 0.6975]], "relaxed_in": "r²SCAN+rVV10", "starting_structure": "a measured one from the Crystallography Open Database"}, "values": {"refractive_index_at_long_wavelengths": 1.74, "electronic_permittivity": 3.04, "refractive_index_at_589_nm": 1.8, "refractive_index_at_589_nm_by_polarisation": {"nearly perpendicular to the ab plane": 1.58, "along b": 1.87, "at 5° from a": 1.92}, "birefringence_at_long_wavelengths": 0.277, "birefringence_at_589_nm": 0.34, "abbe_number": 18, "onset_of_direct_absorption_at_1_per_μm_eV": 3.82, "onset_above_band_gap_eV": 0.05, "onset_of_direct_absorption_at_10_per_μm_eV": 3.87, "direct_absorption_at_589_nm_per_μm": 0, "efficiency_of_an_ideal_solar_cell_0.5_μm_thick_by_direct_absorption_percent": 0.2}, "ground_state": {"method": "r²SCAN+rVV10", "program": "dft", "energy_above_hull_meV_per_atom": 153, "magnetic_order": "none"}, "notes_on_the_results": {"notes": ["Every transition is moved up by 0.79 eV, which makes the least direct gap 3.81 eV, as in HSE06. The band gap in HSE06 is 3.77 eV, and without phonons nothing is absorbed between the two.", "The transition across r²SCAN+rVV10's least direct gap, at a point near k = (0.5, 0.25, 0), is forbidden or nearly so: its Kane energy 2|p|²/m is under 0.01 eV. The first transition at that point whose mean Kane energy is 1 eV or more lies 0.40 eV higher. But absorption is strong just above that gap, so the transition across the least direct gap doesn't describe the edge.", "Some polarisation reaches 1 per μm at 3.81 eV, and at 3.90 eV all of them do, a spread of 0.09 eV. The first polarisation lies along a and the last perpendicular to the ab plane, 86° apart.", "Up to 11 eV, the mean ε₂, smoothed by 0.1 eV, has 7 peaks, of which the lowest in energy and the most prominent are 3.5 at 4.1 eV, 2.9 at 5.3 eV, 2.3 at 6.3 eV and 2.3 at 7.5 eV.", "The remaining notes are on the crystal's structure and ground state.", "Its volume ends 5% smaller than in the measured structure from which it began."]}, "run_times": {"this_property": ["HSE06 single point with band energies (60 atoms, 18 k-points, bands at 8 k-points): 42 s on 32 vCPUs (AMD EPYC).", "r²SCAN+rVV10 single point with independent-particle optics (60 atoms, 24 k-points, 283 bands, k·p interpolation between the k-points): 53 s on 16 vCPUs (AMD EPYC).", "r²SCAN+rVV10 single point with independent-particle optics (60 atoms, 24 k-points, 1 k-point for the optics, 89 empty bands): 32 s on 16 vCPUs (AMD EPYC).", "Together these used 45 vCPU-minutes."]}}